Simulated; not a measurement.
{"formula": "Tl6CdCl8", "space_group": "Fm-3m", "property": "effective masses", "method": {"name": "r²SCAN+rVV10 without spin–orbit coupling or phonons, as the bare bands' conductivity masses, averaged over each edge's carriers at 300 K", "program": "The DFT code and BoltzTraP2 26.3.1", "known_error": "Without spin–orbit coupling, masses in compounds of Tl, Pb, Bi, Po or At can be far off, and in our tests on two lead chalcogenides were about four times the measured ones or more."}, "notes": ["The distance to the next band is the least at one k-point, among the states within 0.1 eV of the edge.", "Spin–orbit coupling on its heavy atoms can change the masses markedly.", "The remaining notes are on the crystal's structure and ground state.", "Without spin–orbit coupling, the gap in r²SCAN+rVV10 of a halide of Tl or Pb is typically about 10% too narrow.", "With spin–orbit coupling a gap in r²SCAN+rVV10 is usually too narrow, so it needn't be nearer the real one than the gap without."], "caution": "The crystal's structure or ground state is in some doubt; see the notes after the results.", "values": {"electron_mass_mₑ": 0.34, "electron_density_of_states_mass_mₑ": 0.34, "effective_density_of_conduction_states_at_300_K_per_cm3": 4.9e+18, "conduction_bottom_at": "Γ", "distance_to_the_next_conduction_band_eV": 0.4, "hole_mass_mₑ": 0.61, "hole_density_of_states_mass_mₑ": 1.3, "effective_density_of_valence_states_at_300_K_per_cm3": 3.8e+19, "valence_top_at": "Γ", "distance_to_the_next_valence_band_eV": 0.0}, "structure": {"cell": {"a": 12.605}, "sites": [["Tl", "24d", 0, 0.25, 0.25], ["Cd", "4a", 0, 0, 0], ["Cl", "8c", 0.25, 0.25, 0.25], ["Cl", "24e", 0.2111, 0, 0]], "relaxed_in": "r²SCAN+rVV10", "starting_structure": "a calculated one, made by putting other elements into a structure from the Materials Project or the Crystallography Open Database and relaxing it with the learned potential PET-OMat"}, "ground_state": {"method": "r²SCAN+rVV10", "program": "dft", "energy_above_hull_meV_per_atom": 52, "magnetic_order": "none"}, "notes_on_the_results": {"notes": ["Three bands meet at the valence top, to within 5 meV.", "The remaining notes are on the crystal's structure and ground state.", "Another structure of this formula, one from Alexandria in space group R-3, lies 25 meV per atom below the crystal."]}, "run_times": {"this_property": ["r²SCAN+rVV10 single point with band energies (15 atoms, 3×3×3 k-mesh, bands at 10 k-points): 5 s on 4 vCPUs (AMD EPYC).", "r²SCAN+rVV10 single point with band energies, 5 runs (15 atoms, 3×3×3 k-mesh): from 7 s (bands at 26 k-points) to 30 s (bands at 320 k-points) on 16 vCPUs (Intel Xeon), summing to 77 s.", "BoltzTraP2, band interpolation and Boltzmann transport (15 atoms, 7 bands, 121 irreducible k-points): 3 s on 4 vCPUs (AMD EPYC).", "Together these used 21 vCPU-minutes."]}}